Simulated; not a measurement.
{"formula": "AgInSe2", "space_group": "I-42d", "property": "core-level shift in X-ray photoemission", "of": {"line": "Se 3d", "reference": "2H-NbSe₂, in space group 194"}, "method": {"name": "r²SCAN without spin–orbit coupling, with a core electron taken out of one atom in a supercell of 64 atoms, and the valence electrons relaxed (ΔSCF). Our own script subtracts the reference crystal's result", "program": "VASP 6.6.1, with our DFT code and pydefect 0.10.1 for a charged supercell's images", "known_error": "In our tests on 31 lines of mostly covalent crystals with a gap and no oxygen or halogen, it missed the measured shifts by 0.3 eV on average, usually too high, and by about 0.9 in diamond, AlN and ZnS, while in ionic oxides most shifts were about 1 eV too high."}, "notes": ["The hole leaves the supercell charged. The screening part includes a correction of +0.20 eV for its periodic images, with the electrons' permittivity of 8.4 to 8.6 that our DFT code gives in r²SCAN.", "Counted from the valence band's top, as the known error's measurements of such crystals are too, a shift tells as much of that top as of the atom's charge. Counted from the Fermi level, as most spectra are, the line would lie higher by up to that top's real distance from the conduction band. The top is r²SCAN's, whose error differs between kinds of state, so a small shift between two crystals with unlike tops may be the functional's.", "A positive shift is a higher binding energy than the reference's. The initial-state part is from the level's depth in the ground state, and the screening part is positive where the hole is screened less well than in the reference. Satellites, vibrations and surfaces are left out.", "The level's depth is from the crystal's own cell, and the screening part from two runs of the supercell with the same settings, with the hole and without. There the hole's atom is a species of its own, and the others may have softer PAW files.", "The reference was calculated at its measured structure.", "The remaining notes are on the crystal's structure and ground state.", "r²SCAN+rVV10 puts Cu's and Ag's filled d levels too high, so such a compound's gap is typically 0.6 to 1.1 eV too narrow, and can close."], "structure": {"cell": {"a": 6.117, "c": 11.803}, "sites": [["Ag", "4a", 0, 0, 0], ["In", "4b", 0, 0, 0.5], ["Se", "8d", 0.2555, 0.25, 0.125]], "relaxed_in": "r²SCAN+rVV10", "starting_structure": "a measured one from the Crystallography Open Database"}, "values": {"binding_energy_from_the_valence_band_top_eV": 53.72, "binding_energy_shift_eV": 0.62, "initial_state_part_eV": 0.12, "screening_part_eV": 0.5, "counted_from": "the valence band's top", "reference_counted_from": "the Fermi level"}, "ground_state": {"method": "r²SCAN+rVV10", "program": "our DFT code", "energy_above_hull_meV_per_atom": 0, "magnetic_order": "none"}, "run_times": {"this_property": ["Our DFT code, r²SCAN DFPT permittivity and Born charges with their ground state (8 atoms, 147 k-points, 147-point k-mesh for the density and further k-points of its own for the field's response): 39 s on 16 vCPUs (AMD EPYC).", "pydefect, image-charge correction: 3 s on 4 vCPUs (AMD EPYC).", "Its runs, timed or not, include those on its reference."]}}